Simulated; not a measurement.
{"formula": "Li2Ta4O11", "space_group": "R-3c", "property": "electronic permittivity and Born charges", "method": {"name": "HSE06 perturbation theory, with the ions held, on the structure from r²SCAN", "program": "dft", "known_error": "In our tests of HSE06 on 19 crystals without moments, the electronic permittivity was typically 2% from the measured one, and at worst 35% too low."}, "notes": ["The indices and the reflectance, at normal incidence, hold well below the gap and above the vibrations, and the polarisability is by Clausius and Mossotti's relation. A single permittivity is a mean over directions, and the single index and the reflectance follow from the mean electronic permittivity. The principal indices are listed lowest first, and the birefringence is their spread.", "Tensors have x along a and y in the plane of a and b, and a Born tensor is that of the atom at its site's listed position, with a row for each direction of the field. An element's sites are numbered in the structure's order.", "The structure's stability wasn't tested in HSE06.", "The values leave out spin–orbit coupling.", "The remaining notes are on the crystal's structure and ground state.", "In a wide-gap oxide of Ti, V, Nb, Ta, Mo or W, the gap in r²SCAN is typically 0 to 15% below the measured edge of absorption, by our tests.", "With spin–orbit coupling a gap in r²SCAN is usually too narrow, so it needn't be nearer the real one than the gap without."], "structure": {"cell": {"a": 6.219, "c": 36.579}, "sites": [["Li", "12c", 0, 0, 0.1476], ["Ta", "6b", 0, 0, 0], ["Ta", "18e", 0.3586, 0, 0.25], ["O", "12c", 0, 0, 0.0933], ["O", "18e", 0.756, 0, 0.25], ["O", "36f", 0.0575, 0.2872, 0.531]], "relaxed_in": "r²SCAN", "starting_structure": "a calculated one from the Materials Project"}, "values": {"electronic_permittivity": 4.33, "refractive_index": 2.08, "principal_refractive_indices": [2.068, 2.068, 2.105], "birefringence": 0.037, "reflectance_below_the_gap": 0.123, "electronic_polarisability_Å3_per_formula_unit": 25.6, "electronic_permittivity_tensor": [[4.28, 0, 0], [0, 4.28, 0], [0, 0, 4.43]], "born_charges_e": [{"site": "Li", "mean": 1.16, "tensor": [[1.18, -0.02, 0], [0.02, 1.18, 0], [0, 0, 1.13]]}, {"site": "Ta1", "mean": 7.61, "tensor": [[6.48, 0.31, 0], [-0.31, 6.48, 0], [0, 0, 9.88]]}, {"site": "Ta2", "mean": 6.91, "tensor": [[6.7, 0, 0], [0, 7.45, 1.7], [0, 0.52, 6.58]]}, {"site": "O1", "mean": -2.68, "tensor": [[-3.35, -0.13, 0], [0.13, -3.35, 0], [0, 0, -1.35]]}, {"site": "O2", "mean": -2.82, "tensor": [[-2.16, 0, 0], [0, -5.34, 0.06], [0, -0.05, -0.96]]}, {"site": "O3", "mean": -2.81, "tensor": [[-1.39, 0.45, 0.73], [0.48, -2.65, -1.6], [0.89, -1.55, -4.38]]}]}, "ground_state": {"method": "r²SCAN", "program": "dft", "energy_above_hull_meV_per_atom": 31, "magnetic_order": "none"}, "run_times": {"this_property": ["HSE06 single point (34 atoms, 16 k-points): 27 s on 16 vCPUs (AMD EPYC).", "HSE06 DFPT permittivity and Born charges with their ground state (34 atoms, 16 k-points): 11 min on 32 vCPUs (AMD EPYC).", "Together these used 6.0 vCPU-hours."]}}